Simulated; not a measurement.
{"formula": "Pb2SnS2Cl2", "space_group": "C2/m", "property": "refractive index and optical absorption", "method": {"name": "r²SCAN+rVV10 by independent particles, moved to HSE06's gap, without excitons, local fields, phonons or spin–orbit coupling", "program": "dft", "known_error": "In our tests on 54 crystals with direct gaps over 1.2 eV, it missed the refractive index measured below the gap by 3% on average, while Abbe numbers were about a quarter too high, and absorption near the edge was often only half the measured."}, "notes": ["Local fields would lower the index and the absorption most for light polarised perpendicular to its layers. In our tests on four layered semiconductors, that index less the one within the layers was 0.2 to 0.6 too high, so a large birefringence may be half the real one, and a small one many times too small or of the wrong sign. If p, d or f levels of Pb form a band edge, spin–orbit coupling mixes them, which can brighten a weak or forbidden transition, though not one that parity forbids, and can shrink the spread between polarisations.", "The onsets share the error of HSE06's gap. In our tests on ten halides of Tl or Pb, HSE06 without spin–orbit coupling missed the measured gap by 0.3 eV on average, either way.", "In our tests on five halides of Tl or Pb, HSE06's gap with the coupling was 0.4 to 1.0 eV narrower than the measured one.", "Coordinates of k are in the reciprocal axes of the conventional cell.", "The remaining notes are on the crystal's structure and ground state.", "Without spin–orbit coupling, the gap in r²SCAN+rVV10 of a compound of Pb, Bi or Po can be far wider than the real one, as it is in PbTe and Bi₂Te₃.", "With spin–orbit coupling a gap in r²SCAN+rVV10 is usually too narrow, so it needn't be nearer the real one than the gap without."], "caution": "Some of these results are doubtful; see the notes after them.", "structure": {"cell": {"a": 14.489, "b": 4.095, "c": 7.568, "beta": 115.11}, "sites": [["Pb", "4i", 0.1551, 0, 0.5782], ["Sn", "2a", 0, 0, 0], ["S", "4i", 0.2081, 0, 0.2648], ["Cl", "4i", 0.4766, 0, 0.2423]], "relaxed_in": "r²SCAN+rVV10", "starting_structure": "a calculated one from the Alexandria database"}, "values": {"refractive_index_at_long_wavelengths": 2.58, "electronic_permittivity": 6.65, "refractive_index_at_589_nm": 2.86, "refractive_index_at_589_nm_by_polarisation": {"at 20° from c": 2.62, "along b": 2.75, "at 45° from a": 3.16}, "birefringence_at_long_wavelengths": 0.295, "birefringence_at_589_nm": 0.539, "abbe_number": null, "onset_of_direct_absorption_at_1_per_μm_eV": 1.86, "onset_above_band_gap_eV": 0.11, "onset_of_direct_absorption_at_10_per_μm_eV": 2.99, "direct_absorption_at_589_nm_per_μm": 2.5, "efficiency_of_an_ideal_solar_cell_0.5_μm_thick_by_direct_absorption_percent": 23.1}, "ground_state": {"method": "r²SCAN+rVV10", "program": "dft", "energy_above_hull_meV_per_atom": 116, "magnetic_order": "none"}, "notes_on_the_results": {"notes": ["Every transition is moved up by 0.38 eV, which makes the least direct gap 1.81 eV, as in HSE06. The band gap in HSE06 is 1.75 eV, and without phonons nothing is absorbed between the two.", "The transition across r²SCAN+rVV10's least direct gap, at a point near k = (0.07, 0, 0.29), is weak: its Kane energy 2|p|²/m is 0.53 eV, as a mean over polarisations. The first transition at that point whose mean Kane energy is 1 eV or more lies 1.57 eV higher.", "Some polarisation reaches 1 per μm at 1.82 eV, and at 2.61 eV all of them do, a spread of 0.80 eV. The first polarisation lies at 5° from a and the last along b, 90° apart.", "Up to 9 eV, the mean ε₂, smoothed by 0.1 eV, has a peak of 12 at 5.3 eV.", "Light of 589 nm lies above the direct gap, so the index there is the real part of a complex one, which we haven't tested and which can change fast with the wavelength. The mean index rises by 0.0698 from 656 to 486 nm, for an Abbe number of 26.6, which doesn't count, since the crystal absorbs at or near those wavelengths.", "Sunlight (AM1.5G) offers 21.2 mA/cm² above the band gap of 1.75 eV, of which a film 500 nm thick on a mirror, with no reflection at its front, absorbs 17.4 by direct transitions. With only the radiative loss of a perfect absorber with that gap, a film's efficiency would be 23.1%.", "Spin–orbit coupling, which is left out, narrows the least direct gap by 0.14 eV, and may move the onsets by as much."]}, "run_times": {"this_property": ["HSE06 single point with band energies (7 atoms, 80 k-points, bands at 6 k-points): 58 s on 16 vCPUs (Intel Xeon).", "r²SCAN+rVV10 single point with independent-particle optics (7 atoms, 96 k-points, 48-point k-mesh for the optics, 71 bands, k·p interpolation between the k-points): 42 s on 4 vCPUs (Intel Xeon).", "r²SCAN+rVV10 single point with independent-particle optics (7 atoms, 96 k-points, 1 k-point for the optics, 12 empty bands): 23 s on 4 vCPUs (Intel Xeon).", "Together these used 20 vCPU-minutes."]}}